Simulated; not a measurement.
{"formula": "InGa2", "space_group": "P6_3/mmc", "property": "orbital make-up of the electronic states", "method": {"name": "r²SCAN, with Löwdin's projections of the states", "program": "our DFT code", "known_error": "In our tests on 61 crystals, our DFT code and VASP agreed within 0.05 eV on a centre and 1 point on a share nine times in ten, but another choice of orbitals often changes a share by 10 to 60% of itself, and typically moves a centre by 0.1 eV, or by 0.3 for an early metal's d and 0.7 for a metal's p."}, "notes": ["Our DFT code projects the states on free atoms' orbitals, made orthogonal by Löwdin's method, and our own script averages over energy, so counts and shares are approximate.", "A shell's centre is the mean energy of the middle 80% of its filled states, over all its element's atoms, and its marks are the means around their 10% and 90% points. Its count includes its share of the bonds, so a formally empty shell has one too.", "Energies are from the Fermi level, and states are counted down to −17 eV. A shell may have gaps between its marks, so its centre is a mean and needn't be a level. Weight in a distant band can pull a mark far out, and the centre too.", "Densities of states are of both spins, and are converged to about 5%, except beside narrow peaks and in dips. Those at the Fermi level are averaged over about 0.1 eV, so beside a steep edge they take in its tail.", "The rest of the states lies in shells that aren't named, such as most elements' outer s, or in no orbital, as between the atoms.", "These states are calculated without spin–orbit coupling, which would split In 5p."], "values": {"filled_shells": {"In 5s": {"electrons_per_atom": 1.3, "centre_eV": -4.07, "lower_mark_eV": -8.3, "upper_mark_eV": -0.9}, "In 5p": {"electrons_per_atom": 1.5, "centre_eV": -4.14, "lower_mark_eV": -9.3, "upper_mark_eV": -0.6}, "Ga 4s": {"electrons_per_atom": 1.2, "centre_eV": -5.35, "lower_mark_eV": -9.8, "upper_mark_eV": -1.2}, "Ga 4p": {"electrons_per_atom": 1.9, "centre_eV": -4.13, "lower_mark_eV": -8.8, "upper_mark_eV": -0.7}}, "states_at_the_fermi_level_per_eV_per_atom": 0.4, "mean_states_per_eV_per_atom_in_ranges_from_the_fermi_level": {"−1.5 to 0 eV": 0.39, "−0.3 to 0 eV": 0.41, "0 to 0.3 eV": 0.41, "0 to 1.5 eV": 0.42}, "shares_at_the_fermi_level_percent": {"Ga 4p": 48, "In 5p": 20, "Ga 4s": 17, "In 5s": 12, "the rest": 3}, "states_at_the_fermi_level_per_eV_per_atom_of_its_element": {"In 5s": 0.14, "In 5p": 0.24, "Ga 4s": 0.1, "Ga 4p": 0.29}}, "structure": {"cell": {"a": 5.898, "c": 8.378}, "sites": [["In", "4f", "1/3", "2/3", 0.0666], ["Ga", "2a", 0, 0, 0], ["Ga", "6h", 0.8262, 0.6524, 0.25]], "relaxed_in": "r²SCAN", "starting_structure": "a calculated one from the Alexandria database"}, "ground_state": {"method": "r²SCAN", "program": "our DFT code", "energy_above_hull_meV_per_atom": 120, "magnetic_order": "none"}, "notes_on_the_results": {"notes": ["Within 1.5 eV of the Fermi level the density of states, per eV and atom and averaged over about 0.1 eV, is highest (0.48) at +1.05 eV. Within 1.5 eV of the Fermi level it is lowest (0.34) at −0.65 eV.", "The remaining notes are on the crystal's structure and ground state.", "Another structure of this formula, one from Alexandria in space group C2/m, lies 58 meV per atom below the crystal."]}, "run_times": {"this_property": ["Our DFT code, r²SCAN single point with density of states (12 atoms, 245 k-points, 1,352-point k-mesh for the density of states): 35 s on 16 vCPUs (Intel Xeon)."]}}